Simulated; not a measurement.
{"formula": "K2LiGaAs2", "space_group": "Cmce", "property": "effective masses", "method": {"name": "r²SCAN without spin–orbit coupling or phonons, as the bare bands' conductivity masses, averaged over each edge's carriers at 300 K", "program": "The DFT code and BoltzTraP2 26.3.1", "known_error": "In our tests against HSE06 with spin–orbit coupling, r²SCAN's mean masses were 8% off for the electrons of 12 semiconductors and 13% off for the holes of nine, which were mostly too light."}, "notes": ["A carrier's mass is the harmonic mean over directions.", "The distance to the next band is the least at one k-point, among the states within 0.1 eV of the edge.", "Coordinates of k are in the reciprocal axes of the conventional cell.", "The remaining notes are on the crystal's structure and ground state.", "The gap in r²SCAN is typically 20 to 30% too narrow, by our tests."], "values": {"electron_mass_mₑ": 0.19, "electron_masses_by_direction_mₑ": {"along a": 0.17, "along b": 0.2, "along c": 0.2}, "electron_density_of_states_mass_mₑ": 0.18, "effective_density_of_conduction_states_at_300_K_per_cm3": 1.9e+18, "conduction_bottom_at": "Γ", "distance_to_the_next_conduction_band_eV": 0.14, "hole_mass_mₑ": 0.76, "hole_masses_by_direction_mₑ": {"along c": 0.45, "along a": 0.59, "along b": 23}, "hole_density_of_states_mass_mₑ": 1.4, "effective_density_of_valence_states_at_300_K_per_cm3": 4.4e+19, "valence_top_at": "zone-boundary point k = (0, 1, 0)", "distance_to_the_next_valence_band_eV": 0.07}, "structure": {"cell": {"a": 12.453, "b": 15.299, "c": 6.23}, "sites": [["K", "8e", 0.25, 0.1731, 0.25], ["K", "8f", 0, 0.1716, 0.7184], ["Li", "8d", 0.3798, 0, 0], ["Ga", "8d", 0.1317, 0, 0], ["As", "8e", 0.25, 0.407, 0.25], ["As", "8f", 0, 0.0926, 0.2111]], "relaxed_in": "r²SCAN", "starting_structure": "a measured one from the Crystallography Open Database"}, "ground_state": {"method": "r²SCAN", "program": "dft", "energy_above_hull_meV_per_atom": 0, "magnetic_order": "none"}, "run_times": {"this_property": ["r²SCAN single point with band energies, 6 runs (24 atoms, 16 k-points): from 14 s (bands at 27 k-points) to 80 s (bands at 320 k-points) on 16 vCPUs (AMD EPYC), summing to 4.7 min.", "BoltzTraP2, band interpolation and Boltzmann transport (24 atoms, 6 bands, 633 irreducible k-points): 11 s on 4 vCPUs (AMD EPYC).", "Together these used 75 vCPU-minutes."]}}